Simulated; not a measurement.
{"formula": "YNi", "space_group": "Pnma", "property": "orbital make-up of the electronic states", "method": {"name": "r²SCAN, with Löwdin's projections of the states", "program": "our DFT code", "known_error": "In our tests on 61 crystals, our DFT code and VASP agreed within 0.05 eV on a centre and 1 point on a share nine times in ten, but another choice of orbitals often changes a share by 10 to 60% of itself, and typically moves a centre by 0.1 eV, or by 0.3 for an early metal's d and 0.7 for a metal's p."}, "notes": ["Our DFT code projects the states on free atoms' orbitals, made orthogonal by Löwdin's method, and our own script averages over energy, so counts and shares are approximate.", "A shell's centre is the mean energy of the middle 80% of its filled states, over all its element's atoms, and its marks are the means around their 10% and 90% points. Its count includes its share of the bonds, so a formally empty shell has one too.", "Energies are from the Fermi level, and states are counted down to −12 eV, or −17 for Y 4d. A shell may have gaps between its marks, so its centre is a mean and needn't be a level. Weight in a distant band can pull a mark far out, and the centre too.", "Densities of states are of both spins, and are converged to about 5%, except beside narrow peaks and in dips. Those at the Fermi level are averaged over about 0.1 eV, so beside a steep edge they take in its tail.", "The rest of the states lies in shells that aren't named, such as most elements' outer s, or in no orbital, as between the atoms. Most metals' empty p shells aren't projected on, so their neighbours' counts and shares take in part of that weight.", "The d shell of Y is wide enough to take in part of the neighbours' states, so its weight in the filled states and at the Fermi level can be too high."], "structure": {"cell": {"a": 7.187, "b": 4.074, "c": 5.488}, "sites": [["Y", "4c", 0.1803, 0.25, 0.1321], ["Ni", "4c", 0.0348, 0.25, 0.6183]], "relaxed_in": "r²SCAN", "starting_structure": "a measured one from the Crystallography Open Database"}, "values": {"filled_shells": {"Y 4d": {"electrons_per_atom": 2.1, "centre_eV": -2.0, "lower_mark_eV": -3.6, "upper_mark_eV": -0.3}, "Ni 3d": {"electrons_per_atom": 8.9, "centre_eV": -1.86, "lower_mark_eV": -2.7, "upper_mark_eV": -1.0}}, "states_at_the_fermi_level_per_eV_per_atom": 0.7, "mean_states_per_eV_per_atom_in_ranges_from_the_fermi_level": {"−1.5 to 0 eV": 1.47, "−0.3 to 0 eV": 0.65, "0 to 0.3 eV": 0.75, "0 to 1.5 eV": 1.02}, "shares_at_the_fermi_level_percent": {"Y 4d": 54, "Ni 3d": 23, "the rest": 22}, "states_at_the_fermi_level_per_eV_per_atom_of_its_element": {"Y 4d": 0.76, "Ni 3d": 0.33}}, "ground_state": {"method": "r²SCAN", "program": "our DFT code", "energy_above_hull_meV_per_atom": 0, "magnetic_order": "none"}, "notes_on_the_results": {"notes": ["Within 1.5 eV of the Fermi level the density of states, per eV and atom and averaged over about 0.1 eV, is highest (3.41) at −1.20 eV. It stays above half of that from −1.63 to −0.98 eV. Within 1.5 eV of the Fermi level it is lowest (0.48) at −0.75 eV."]}, "run_times": {"this_property": ["Our DFT code, r²SCAN single point with density of states (8 atoms, 315 k-points, 1,728-point k-mesh for the density of states): 17 s on 16 vCPUs (AMD EPYC)."]}}